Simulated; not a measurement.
{"formula": "Rb2AgFeCl6", "space_group": "Fm-3m", "property": "effective masses", "method": {"name": "r²SCAN+U+rVV10 without spin–orbit coupling or phonons, as the bare bands' conductivity masses, averaged over each edge's carriers at 300 K", "program": "The DFT code and BoltzTraP2 26.3.1", "known_error": "We have no test on magnets, whose masses depend strongly on the functional and the U."}, "notes": ["The distance to the next band is the least at one k-point, among the states within 0.1 eV of the edge.", "The masses are averaged over magnetic domains.", "The moments are held in their order, which a real crystal may have lost at 300 K. Another order, even of nearly the same energy, can halve or double a heavy mass.", "These masses can depend strongly on the U, and with the same U two codes differed by a quarter in one of our tests. Real carriers in such a crystal may hop as small polarons, which are left out.", "The remaining notes are on the crystal's structure and ground state.", "In our tests on five chlorides and bromides, the gap in r²SCAN with a U was up to 1.5 eV too narrow.", "r²SCAN+U+rVV10 can choose the wrong magnetic order, or give one to a crystal that really has none."], "caution": "Some of these results are doubtful; see the notes after them.", "structure": {"cell": {"a": 10.073}, "sites": [["Rb", "8c", 0.25, 0.25, 0.25], ["Ag", "4a", 0, 0, 0], ["Fe", "4b", 0.5, 0.5, 0.5], ["Cl", "24e", 0.2623, 0, 0]], "relaxed_in": "r²SCAN+U+rVV10 (U = 2.5 eV on Fe)", "starting_structure": "a calculated one from the Alexandria database"}, "values": {"electron_mass_mₑ": 1.8, "electron_density_of_states_mass_mₑ": 2.1, "effective_density_of_conduction_states_at_300_K_per_cm3": 7.8e+19, "distance_to_the_next_conduction_band_of_its_spin_eV": 0.16, "hole_mass_mₑ": 0.68, "hole_density_of_states_mass_mₑ": 1.5, "effective_density_of_valence_states_at_300_K_per_cm3": 4.8e+19, "distance_to_the_next_valence_band_of_its_spin_eV": 0.66}, "ground_state": {"method": "r²SCAN+U+rVV10", "program": "dft", "energy_above_hull_meV_per_atom": 0, "magnetic_order": "antiferromagnetic"}, "notes_on_the_results": {"notes": ["HSE06 puts a band edge in another valley, so the masses may differ from these.", "The gap of these bands, 1.10 eV, is well under HSE06's, 2.05, but HSE06 can overstate the gaps of such compounds, so either may be the nearer.", "The magnetic cell is twice as large as the crystal's primitive cell. That folds the bands, so the next band can be the same one, brought from another wavevector.", "The remaining notes are on the crystal's structure and ground state.", "In its magnetic order, a distortion strains the crystal by up to 0.5% and shifts atoms by up to 0.01 Å, which is averaged out in the structure that is given."]}, "run_times": {"this_property": ["r²SCAN+U+rVV10 single point with band energies, 7 runs (20 atoms, 72 k-points, spin-polarised): from 10 s (bands at 1 k-point) to 90 s (bands at 320 k-points) on 16 vCPUs (AMD EPYC), summing to 6.4 min.", "BoltzTraP2, band interpolation and Boltzmann transport (20 atoms, 12 bands, 443 irreducible k-points): 8 s on 4 vCPUs (AMD EPYC).", "Together these used 1.7 vCPU-hours."]}}